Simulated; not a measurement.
{"formula": "Ta3V2Ge3", "space_group": "P6_3/mcm", "property": "relaxed structure and formation energy", "method": {"name": "r²SCAN", "program": "dft", "known_error": "On magnetic metals in our tests, it missed measured formation enthalpies by 0.08 eV per atom and volumes by 2% on average. Its competing phases and elements may have used any of our builds. Put on one zero, their energies agreed within 0.13 meV per atom in nine of ten, but about one magnetic run in fifty ended in another state."}, "notes": ["A learned potential took the relaxation's first steps, and DFT finished it. No distortion of lower symmetry was looked for, except any that an order of spins or orbitals brings, so the crystal may be unstable against one.", "The values with spin–orbit coupling rest on a further run, with no atom moved and the spins started along c. All the others leave it out.", "The hull is built from a list of measured and predicted phases of these elements, in the same method. Most of those were relaxed by a learned potential and then loosely by DFT, which in a few left the potential's cell as it was.", "In our tests the cohesive energies of 22 transition metals missed by 0.4 eV per atom on average, and a compound carries its elements' errors in proportion.", "The states at the Fermi level are averaged over about 0.1 eV.", "The formation energy is relative to bcc Ta, bcc V and diamond Ge.", "Our list of phases has no other structure of this formula, so none was compared."], "caution": "Some of these results are doubtful; see the notes after them.", "structure": {"cell": {"a": 7.474, "c": 5.055}, "sites": [["Ta", "6g", 0.2345, 0, 0.25], ["V", "4d", "1/3", "2/3", 0], ["Ge", "6g", 0.5954, 0, 0.25]], "relaxed_in": "r²SCAN", "before_relaxation": {"source": "a guess, made by putting other elements into another crystal's structure, and relaxing or resizing it with learned potentials", "space_group": "P6_3/mcm", "cell": {"a": 7.479, "c": 5.032}, "sites": [["Ta", "6g", 0.2386, 0, 0.25], ["V", "4d", "1/3", "2/3", 0], ["Ge", "6g", 0.5959, 0, 0.25]]}}, "values": {"formation_energy_eV_per_atom": -0.434, "energy_above_hull_meV_per_atom": 5, "cohesive_energy_eV_per_atom": 6.04, "band_gap_eV": 0.0, "states_at_fermi_level_per_eV_per_atom": 0.62, "unenhanced_sommerfeld_coefficient_mJ_per_K2_per_mol_of_atoms": 1.46, "density_g_per_cm3": 11.71, "volume_Å3_per_atom": 15.28, "magnetic_order": "antiferromagnetic", "kind_of_order_is_decided_in_this_method": false, "net_moment_μB_per_formula_unit": 0.0, "formation_energy_with_spin_orbit_eV_per_atom": -0.442, "band_gap_with_spin_orbit_eV": 0.0, "states_at_fermi_level_with_spin_orbit_per_eV_per_atom": 0.61, "dimensions_of_bonding": 3, "is_polar": false, "nearest_neighbours_Å": {"V–V": 2.53, "V–Ge": 2.6, "Ta–Ge": 2.63}, "neighbours": {"Ta": "5 Ge (2 at 2.63, 1 at 2.70 and 2 at 2.83 Å), 6 Ta (2 at 3.04 and 4 at 3.08 Å) and 4 V at 3.19 Å", "V": "2 V at 2.53 Å, 6 Ge at 2.60 Å and 6 Ta at 3.19 Å", "Ge": "4 V at 2.60 Å, 5 Ta (2 at 2.63, 1 at 2.70 and 2 at 2.83 Å) and 2 Ge at 2.90 Å"}, "lowest_mixture_of_other_formulas": [{"formula": "TaVGe", "space_group": "Pnma", "share_of_atoms": 0.75, "formation_energy_eV_per_atom": -0.473, "structure_is_by_analogy": true}, {"formula": "Ta5Ge3", "space_group": "I4/mcm", "share_of_atoms": 0.2, "formation_energy_eV_per_atom": -0.418, "structure_is_from": "our own calculations"}, {"formula": "Ge", "share_of_atoms": 0.05}], "energy_above_that_mixture_meV_per_atom": 5}, "notes_on_the_results": {"notes": ["The relaxed crystal is itself among the listed phases, one built by analogy with a form of Nb₃V₂Ge₃.", "The magnetic order is undecided, since the lowest states are too close to rank with confidence. Only some starts reach its moments, and DFT often gives such a metal moments that the real one lacks, so this one's may not be real."]}, "run_times": {"relaxation_and_ground_state": ["The learned potential PET-OMat, first guess at the structure, which DFT may not use (16 atoms): 19 s on 4 vCPUs (Intel Xeon).", "r²SCAN single point, 12 runs (16 atoms): from 11 s (200 k-points, light settings) to 34 s (175 k-points, spin-polarised, light settings) on 4 vCPUs (AMD EPYC), summing to 4.0 min.", "r²SCAN single point, 11 runs (spin-polarised): from 10 s (16 atoms, 175 k-points, light settings) to 75 s (32 atoms, 144 k-points, light settings) on 16 vCPUs (AMD EPYC), summing to 7.0 min.", "r²SCAN relaxation, 3 runs (16 atoms, 200 k-points): from 10 s (4 steps) to 34 s (spin-polarised, 5 steps) on 16 vCPUs (AMD EPYC), summing to 56 s.", "r²SCAN single point with band energies (16 atoms, 490 k-points, bands at 144 k-points, spin-polarised): 39 s on 16 vCPUs (AMD EPYC).", "r²SCAN single point with density of states (16 atoms, 96 k-points, 768-point k-mesh for the density of states, spin-polarised): 22 s on 16 vCPUs (AMD EPYC).", "r²SCAN+SOC single point with density of states (16 atoms, 96 k-points, 768-point k-mesh for the density of states): 75 s on 16 vCPUs (AMD EPYC).", "Together these used 3.0 vCPU-hours."]}}